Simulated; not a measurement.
{"step": "SiHCl2* → SiHCl* + Cl*", "face": "TiSi(210)", "about": "Part of a network of reactions for the thermal atomic layer deposition of TiSi on itself. The slab was cut from the crystal at rev-vdW-DF2's lattice (a = 6.520, b = 3.632, c = 4.994 Å), and is 8.2 Å thick, with its lowest 56% of atoms held and Si outermost. In rev-vdW-DF2 it had the lowest surface energy of 38 endings of 9 low-index faces that aren't polar, each in its smallest cell, at chemical potentials midway between those of the film's equilibria with its two neighbouring solids. In rev-vdW-DF2's tests of this slab with Cl, CO and an adatom, a finer k-mesh than the energies' moved an energy of adsorption by up to 0.005 eV (0.3%), a wider cell (where the site was the same) by 0.006 eV (0.4%), and more held layers by 0.03 eV (1.6%), where the percentages are of those energies' mean size.", "method": "Plane-wave PAW DFT in our DFT code. rev-vdW-DF2 made the structures and vibrations, from starts that learned potentials proposed, and r²SCAN+rVV10, optB88-vdW and RPBE are single points on those structures. optB88-vdW is close kin to rev-vdW-DF2, so their agreement shows little, and RPBE has no dispersion, so it binds large fragments too weakly. A star marks what is adsorbed. Each fragment is alone in its cell on a clean face, where a film that grows is crowded and rough. Energies are electronic, with no zero-point energy unless they say so. The slab is Ti32Si32, with its lowest 36 atoms held, in a cell of 0.97 nm² by 25 Å, with a dipole correction. Its k-mesh is 2×2 shifted for structures and 3×3 shifted for energies, which are extrapolated from a Gaussian smearing of 0.2 eV. Each energy had a search for lower electronic states. rev-vdW-DF2's also tested for a magnet, and the other methods have spin only where it found one. Wavenumbers are with the slab held still, so by the reduced mass the stretch of a bond to one of its atoms is too low, by up to about half where that atom is much the lighter. Reactants and products are each at their lowest found, and apart, from runs that aren't among those timed here. Atoms count as bonded within 1.22 times the sum of their covalent radii plus 0.1 Å, and hollows of different stacking aren't told apart.", "search": "The learned potential PET-MAD began 18 scans and 40 guesses with the bonds half made, and refined the lowest, which it also tried at 24 other places. Another learned potential climbed from 32 copies of the lowest tops. DFT tried 3 of the lowest paths, and a lower one may exist. Moves between sites and conformers are taken to be faster than the step. One calculator jumped between all these structures, which is the likely cause of any warning on its trajectory's energy.", "known_errors": ["Against 15 barriers of small molecules on Ru, Rh, Ir and NiAl, derived from measurements (three are those of functionals that match molecular beams, one of them RPBE), the mean absolute error was 0.41 eV (46% of the mean size) in rev-vdW-DF2, 0.50 (55%) in r²SCAN+rVV10, 0.35 (39%) in optB88-vdW and 0.16 (18%) in RPBE. On average rev-vdW-DF2 put the 7 from the gas 0.56 eV (77%) too low, the 5 splittings on the surface 0.29 eV (31%) too low and the 3 recombinations 0.28 eV (22%) too high. In rev-vdW-DF2, 29 differences between them of over 0.2 eV (0.87 on average) were 58% off, and 86% had the right sign. So rev-vdW-DF2 missed our pass mark (0.2 eV and 25%, with differences under 50% off and 85% right in sign). RPBE met it. Trends between faces are barely tested. No measured case had a halogen, a precursor or a large ligand, or was on Mo or a silicide.", "A random 162 steps were searched again on PET-MAD alone, about three times as hard and from another seed. In rev-vdW-DF2 its top was over 0.1 eV lower (about 14% of a typical barrier) in 24, and that much higher in 11. Only 10 of the lower ones were converged saddles that lead to the products, and those were at most 0.5 eV lower.", "As a test of the program alone, VASP made r²SCAN+rVV10 single points on the same structures for 1099 steps of smaller fragments without spin. Its barriers differed from our DFT code's by a mean 0.004 eV (0.6% of their mean size), and by at most 0.03."], "outcome": "The top is a saddle that was converged on DFT's forces, with a negative curvature along its mode. DFT relaxations from its two sides gave the structures before and after it. Those could stop at 0.05 eV/Å, so either may be a shelf and no true minimum.", "top_above_the_reactants_eV": {"rev-vdW-DF2": 0.15, "r²SCAN+rVV10": 0.2, "optB88-vdW": 0.13, "RPBE": 0.16, "range": "0.07 eV, 44% of their mean size (0.07 eV without RPBE)"}, "reaction_energy_eV": {"rev-vdW-DF2": -0.05, "r²SCAN+rVV10": -0.05, "optB88-vdW": -0.08, "RPBE": -0.14, "range": "0.09 eV, of values near zero (0.03 eV without RPBE)", "signs": "agree"}, "rates": {"about": "By transition-state theory, at kT/h over the highest in free energy of the top and the two sides, with no tunnelling, diffusion or count of equivalent paths. Where two fragments meet, a constant is per site, and is to be multiplied by both coverages. The adsorbate's atoms vibrate harmonically on a rigid slab, with imaginary modes and those under 50 cm⁻¹ raised to that, which understates the entropy of what is loosely bound.", "°C": [200, 300, 400], "forward": {"rev-vdW-DF2_zero_point_change_to_the_top_eV": -0.02, "rev-vdW-DF2_prefactor_over_the_top_at_300_°C_per_s": "6.1e+12", "log10_rate_constant_per_s": {"rev-vdW-DF2": [11.4, 11.7, 11.9], "r²SCAN+rVV10": [10.9, 11.2, 11.5], "optB88-vdW": [11.6, 11.8, 12.0], "RPBE": [11.3, 11.6, 11.8], "range": [0.7, 0.6, 0.5], "range_without_RPBE": [0.7, 0.6, 0.5]}}, "backward": {"rev-vdW-DF2_zero_point_change_to_the_top_eV": -0.01, "rev-vdW-DF2_prefactor_over_the_top_at_300_°C_per_s": "3.0e+12", "log10_rate_constant_per_s": {"rev-vdW-DF2": [10.4, 10.8, 11.1], "r²SCAN+rVV10": [9.9, 10.4, 10.7], "optB88-vdW": [10.3, 10.7, 10.9], "RPBE": [9.4, 9.9, 10.3], "range": [1.0, 0.9, 0.8], "range_without_RPBE": [0.5, 0.4, 0.4]}}}, "in_rev-vdW-DF2": {"apart": {"SiHCl2*": "Cl to 1 Ti (×2); Si to 1 Ti", "Cl*": "Cl to 1 Ti", "SiHCl*": "Si to 1 Si and 2 Ti; Cl to 1 Ti"}, "along_the_path": {"before": {"eV_against_the_top_on_the_structures_mesh": -0.15, "parting_Cl1–Si2_Å": 2.26, "bonded": "Cl to 1 Ti (×2); Si to 1 Ti"}, "top": {"eV_against_the_top_on_the_structures_mesh": 0.0, "parting_Cl1–Si2_Å": 2.8, "bonded": "Cl to 1 Ti (×2); Si to 1 Si and 2 Ti"}, "after": {"eV_against_the_top_on_the_structures_mesh": -0.24, "parting_Cl1–Si2_Å": 4.16, "bonded": "Cl to 1 Ti (×2); Si to 1 Si and 2 Ti"}}, "at_the_top": {"bonds_to_the_slab_Å": {"Cl1–Ti(s)": [2.39], "Si2–Ti(s)": [2.43, 3.06], "Si2–Si(s)": [2.87], "Cl4–Ti(s)": [2.52]}, "own_bonds_Å": {"Si2–H3": 1.5, "Si2–Cl4": 2.24}, "bader_charge_e": -0.86, "bader_charges_e": {"Cl1": -0.62, "Si2": 1.08, "H3": -0.61, "Cl4": -0.71}, "work_function_eV": {"clean": 4.59, "with_it": 4.95}, "d_band_centre_of_the_bonded_atoms_when_clean_eV": 1.03, "largest_move_of_a_slab_atom_Å": 0.3, "wavenumbers_cm-1": "137i 61 87 89 123 179 232 269 351 479 724 2072", "structure_Å": "Cl1 0.00 0.00 2.19; Si2 0.21 2.71 1.50; H3 0.81 3.12 2.82; Cl4 -1.90 3.05 2.17; Ti(s) 0.17 -0.55 -0.13; Ti(s) 0.79 2.56 -0.85; Ti(s) -2.06 3.81 -0.23; Si(s) 0.11 5.17 0.02"}}, "run_times": ["a search for a fragment's poses with the learned potential PET-MAD (68 atoms): 231 s on 16 vCPUs (AMD EPYC).", "a search for a step's saddles with the learned potential PET-MAD (68 atoms): 245 s on 16 vCPUs (Intel Xeon).", "rev-vdW-DF2 search for a saddle and its ends in our DFT code, with the learned potential PET-MAD choosing the steps (68 atoms): 365 s on 16 vCPUs (AMD EPYC).", "rev-vdW-DF2 relaxation of a slab in our DFT code (64 atoms): 52 s on 16 vCPUs (Intel Xeon).", "rev-vdW-DF2 single point on a slab in our DFT code, with a search for lower electronic states, 3 runs (64 to 68 atoms): 60 to 227 s each on 16 vCPUs (AMD EPYC, Intel Xeon).", "r²SCAN+rVV10 single point on a slab in our DFT code, with a search for lower electronic states, 2 runs (64 to 68 atoms): 98 to 346 s each on 16 vCPUs (AMD EPYC, Intel Xeon).", "optB88-vdW single point on a slab in our DFT code, with a search for lower electronic states, 2 runs (64 to 68 atoms): 47 to 72 s each on 16 vCPUs (AMD EPYC, Intel Xeon).", "RPBE single point on a slab in our DFT code, with a search for lower electronic states, 2 runs (64 to 68 atoms): 20 to 32 s each on 16 vCPUs (AMD EPYC, Intel Xeon).", "searches for saddles and their ends with a learned potential, and not DFT (68 atoms): 13 s on one shared H100.", "rev-vdW-DF2 force constants of an adsorbate by finite differences in our DFT code (68 atoms): 186 s on 16 vCPUs (AMD EPYC)."]}